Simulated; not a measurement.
{"material": "GaN with Ca on 4.17% of the cation sites and Zr on 4.17% of the cation sites, stress-free", "wanted": "its permittivity, stiffness and piezoelectric constants", "series": ["Wurtzites with 2 Ca on cation sites and 2 Zr on cation sites, in a cell of 48 formula units, stress-free: the host changes", "GaN with 2 X on cation sites and 2 Zr on cation sites, in a cell of 48 formula units, stress-free: the element X changes", "GaN with 2 Ca on cation sites and 2 X on cation sites, in a cell of 48 formula units, stress-free: the element X changes", "GaN with n Ca on cation sites and n Zr on cation sites, in a cell of 48 formula units, stress-free: the number n changes"], "method": "Plane-wave PAW DFT in our DFT code, at 0 K, in a neutral periodic cell of 48 formula units, Ga44Ca2Zr2N48, with a smooth cutoff centred at 570 eV (510 in HSE06). Structures were searched with the learned potential PET-MAD, and relaxed on the forces of r²SCAN+rVV10. The cations are in one fixed quasi-random arrangement. The cell's a and c are relaxed, and it keeps its hexagonal shape. Values in r²SCAN, PBEsol, LDA and HSE06 are each relaxed again in that functional, on its own lattice. Gaps are between the last filled and the first empty level on four k-points that include Γ, after a search for lower electronic states. Optical permittivities and Born charges are by perturbation theory, on k-points that our DFT code refines. The ions' harmonic response, the stiffness and the Berry phases are by finite differences on a shifted 2×2×2 k-mesh, and in HSE06 on those four points.", "definitions": "Permittivities are relative and at fixed strain, stiffnesses are at fixed field, and piezoelectric constants are the proper ones. All are those of one domain, with no part from moving walls, hopping defects or a change of phase. Axis 3 is c, from a cation to the anion that it bonds along c, and the tensors are averaged about it. d33f = e33/C33 and e31f = e31 − e33·C13/C33 are a clamped film's, kt² = e33²/(e33² + ε₀·ε33·C33), and the sound speed is the longitudinal one at open circuit. The effective polar frequency is that at which one vibration with all the Born charges' strength would give the ions' part of the permittivity. The shifts are means along axis 3, for a field or a strain along it, and linearity is tested only there. Coordinations are Hoppe's effective ones.", "known_errors": ["Mean errors of r²SCAN+rVV10 against measurements at room temperature, with marks that were set beforehand: undoped wurtzites' stiffness, 5% on 15 values (mark 10%); undoped wurtzites' piezoelectric constants, 17% on 6 values (mark 20%); undoped wurtzites' static permittivity, 8% on 5 values (mark 15%); d33 in wurtzite alloys other than AlScN, 57% on 4 values (mark 30%), which misses; their gain in d33, 37% on 6 changes with doping (mark 50%); wurtzites' optical permittivity, 12% on 11 values (mark 10%) and 37% on 5 changes with doping (mark 50%), which misses.", "For GaN alone, the sizes were off by these amounts: static permittivity +0 to +1% (2 values); stiffness −2 to +5% (5 values); optical permittivity +1% (1 value).", "Most alloys' measured values are films' or resonators', and laboratories differ by up to about half, so that error may not all be the method's. Strained films, GaN's piezoelectric constants and hosts other than AlN, GaN and ZnO weren't checked against measurements.", "Against denser k-meshes, in three alloys, the semilocal permittivities, stiffnesses and e33 moved by 0.2% at most, and the shears' e by under 2%.", "In 8 polar cells VASP, along our DFT code's patterns of shifts, differed on average by 12.6% in the ions' part of ε33, 1.2% in e33 and 0.3% in C33.", "In 12 nitride alloys, the standard deviation between two or three quasi-random arrangements was 0 to 8% in e33, 1 to 12% in d33f and 0 to 5% in ε33."], "phases": {"wurtzite": {"static_permittivity_33": {"r²SCAN+rVV10": 11.44, "r²SCAN": 11.53, "PBEsol": 12.13, "LDA": 11.67, "HSE06": 11.16}, "static_permittivity_11": {"r²SCAN+rVV10": 10.0, "r²SCAN": 10.07, "PBEsol": 10.59, "LDA": 10.21, "HSE06": 9.69}, "optical_permittivity_33": {"r²SCAN+rVV10": 5.72, "r²SCAN": 5.71, "PBEsol": 6.24, "LDA": 6.05, "HSE06": 5.36}, "optical_permittivity_11": {"r²SCAN+rVV10": 5.55, "r²SCAN": 5.54, "PBEsol": 6.03, "LDA": 5.86, "HSE06": 5.21}, "e33_C_per_m2": {"r²SCAN+rVV10": 1.02, "r²SCAN": 0.95, "PBEsol": 0.98, "LDA": 1.06, "HSE06": 0.99}, "e31_C_per_m2": {"r²SCAN+rVV10": -0.47, "r²SCAN": -0.43, "PBEsol": -0.45, "LDA": -0.49, "HSE06": -0.44}, "e15_C_per_m2": {"r²SCAN+rVV10": -0.32, "r²SCAN": -0.29, "PBEsol": -0.3, "LDA": -0.33, "HSE06": -0.29}, "d33_pm_per_V": {"r²SCAN+rVV10": 4.2, "r²SCAN": 3.9, "PBEsol": 4.4, "LDA": 4.4, "HSE06": 4.1}, "d31_pm_per_V": {"r²SCAN+rVV10": -2.0, "r²SCAN": -1.8, "PBEsol": -2.0, "LDA": -2.1, "HSE06": -1.9}, "d15_pm_per_V": {"r²SCAN+rVV10": -3.7, "r²SCAN": -3.3, "PBEsol": -3.7, "LDA": -3.8, "HSE06": -3.3}, "d33f_pm_per_V": {"r²SCAN+rVV10": 3.0, "r²SCAN": 2.82, "PBEsol": 3.06, "LDA": 3.09, "HSE06": 2.92}, "e31f_C_per_m2": {"r²SCAN+rVV10": -0.79, "r²SCAN": -0.72, "PBEsol": -0.76, "LDA": -0.83, "HSE06": -0.74}, "thickness_coupling_kt2_percent": {"r²SCAN+rVV10": 2.9, "r²SCAN": 2.6, "PBEsol": 2.7, "LDA": 3.1, "HSE06": 2.9}, "C33_GPa": {"r²SCAN+rVV10": 340, "r²SCAN": 337, "PBEsol": 322, "LDA": 343, "HSE06": 340}, "C11_GPa": {"r²SCAN+rVV10": 327, "r²SCAN": 325, "PBEsol": 309, "LDA": 329, "HSE06": 331}, "C12_GPa": {"r²SCAN+rVV10": 136, "r²SCAN": 132, "PBEsol": 128, "LDA": 139, "HSE06": 133}, "C13_GPa": {"r²SCAN+rVV10": 107, "r²SCAN": 103, "PBEsol": 102, "LDA": 110, "HSE06": 105}, "C44_GPa": {"r²SCAN+rVV10": 87, "r²SCAN": 87, "PBEsol": 82, "LDA": 86, "HSE06": 90}, "sound_speed_along_c_km_per_s": {"r²SCAN+rVV10": 7.69, "r²SCAN": 7.67, "PBEsol": 7.49, "LDA": 7.64, "HSE06": 7.71}, "gap_eV": {"r²SCAN+rVV10": 2.25, "r²SCAN": 2.25, "PBEsol": 1.79, "LDA": 2.01, "HSE06": 3.14}, "lattice_constants_A": {"r²SCAN+rVV10": [3.22, 5.204], "r²SCAN": [3.228, 5.215], "PBEsol": [3.225, 5.213], "LDA": [3.195, 5.167], "HSE06": [3.228, 5.208]}, "what_explains_them_in_r²SCAN+rVV10": {"c_over_a": 1.616, "mean_u": 0.3787, "least_and_most_buckling_of_a_column_A": [0.48, 0.68], "volume_per_cation_site_A3": 23.37, "density_g_per_cm3": 5.925, "by_element": {"Ga": {"coordination": 4.0, "bond_A": 1.95, "bader_charge_e": 1.66, "born_charge_11_33_e": [2.66, 2.79], "shift_against_N_pm_per_MV_per_cm": 0.25, "shift_against_N_pm_per_percent_of_strain": 0.79}, "Ca": {"coordination": 4.0, "bond_A": 2.245, "bader_charge_e": 1.45, "born_charge_11_33_e": [2.17, 2.3], "shift_against_N_pm_per_MV_per_cm": 0.29, "shift_against_N_pm_per_percent_of_strain": 3.03}, "Zr": {"coordination": 4.0, "bond_A": 2.059, "bader_charge_e": 2.31, "born_charge_11_33_e": [3.75, 4.28], "shift_against_N_pm_per_MV_per_cm": 0.41, "shift_against_N_pm_per_percent_of_strain": 2.64}, "N": {"coordination": 3.9, "bond_A": 1.957, "bader_charge_e": -1.68, "born_charge_11_33_e": [-2.68, -2.83]}}, "largest_shear_stress_that_the_held_shape_leaves_GPa": 0.4, "effective_polar_frequency_11_33_per_cm": [542, 505], "ions'_part_of_the_permittivity_33": {"linear": 5.72, "between fields of ±1 MV/cm": 5.72}, "with_the_ions_clamped": {"e33_C_per_m2": -0.87, "C33_GPa": 428}, "ions'_part_of_e33_C_per_m2": {"linear": 1.89, "between strains of ±0.5%": 1.89}}}}, "changes": {"from": "GaN, stress-free", "the wurtzite phase's static permittivity along c": {"r²SCAN+rVV10": 0.9, "r²SCAN": 0.9, "PBEsol": 0.94, "LDA": 0.97, "HSE06": 0.88, "methods_agree_on_the_sign": "yes"}, "the wurtzite phase's e33, in C/m²": {"r²SCAN+rVV10": 0.23, "r²SCAN": 0.22, "PBEsol": 0.23, "LDA": 0.25, "HSE06": 0.22, "methods_agree_on_the_sign": "yes"}, "the wurtzite phase's d33 with its plane clamped, in pm/V": {"r²SCAN+rVV10": 1.04, "r²SCAN": 1.0, "PBEsol": 1.1, "LDA": 1.11, "HSE06": 1.0, "methods_agree_on_the_sign": "yes"}, "the wurtzite phase's thickness coupling kt², in %": {"r²SCAN+rVV10": 1.3, "r²SCAN": 1.2, "PBEsol": 1.2, "LDA": 1.4, "HSE06": 1.3, "methods_agree_on_the_sign": "yes"}, "the wurtzite phase's C33, in GPa": {"r²SCAN+rVV10": -64, "r²SCAN": -62, "PBEsol": -60, "LDA": -66, "HSE06": -61, "methods_agree_on_the_sign": "yes"}}, "r²SCAN+rVV10_structure_of_the_wurtzite_phase": {"cell_A": [[9.661, 0.0, 0.0], [0.0, 11.156, 0.0], [0.0, 0.0, 10.408]], "fractional_positions": {"Ga": "0.9995 0.0017 0.0003; 0.1659 0.2502 0.9978; 0.0010 0.1667 0.2503; 0.1593 0.4140 0.2466; 0.9985 0.9991 0.5005; 0.1623 0.2509 0.5007; 0.9999 0.1671 0.7494; 0.1627 0.4172 0.7513; 0.9989 0.5000 0.9990; 0.1648 0.7495 0.9993; 0.0038 0.6660 0.2521; 0.1621 0.9163 0.2488; 0.9920 0.4994 0.5036; 0.1592 0.7540 0.5018; 0.9998 0.6653 0.7496; 0.1639 0.9168 0.7556; 0.3324 0.0004 0.0004; 0.5010 0.2484 0.0036; 0.3308 0.1717 0.2478; 0.5037 0.4096 0.2479; 0.5040 0.2455 0.4980; 0.3332 0.1605 0.7528; 0.3328 0.5002 0.0079; 0.4970 0.7510 0.9942; 0.3280 0.6730 0.2481; 0.5013 0.9207 0.2480; 0.5044 0.7540 0.5049; 0.3282 0.6704 0.7497; 0.4996 0.9173 0.7540; 0.6683 0.0003 0.9994; 0.8334 0.2484 0.9991; 0.6693 0.1642 0.2504; 0.8376 0.4110 0.2513; 0.6714 0.9973 0.5004; 0.8334 0.2473 0.5009; 0.6667 0.1605 0.7481; 0.8355 0.4158 0.7511; 0.6679 0.4970 0.0003; 0.8375 0.7528 0.9961; 0.8374 0.9223 0.2519; 0.6773 0.4989 0.5045; 0.8368 0.7530 0.5039; 0.6717 0.6684 0.7510; 0.8361 0.9179 0.7504", "Ca": "0.3352 0.0049 0.4956; 0.4982 0.4129 0.7499", "Zr": "0.3287 0.5004 0.4846; 0.6673 0.6698 0.2471", "N": "0.9998 0.0032 0.1870; 0.1634 0.2512 0.1846; 0.9994 0.1651 0.4390; 0.1477 0.4145 0.4337; 0.0005 0.0016 0.6896; 0.1673 0.2505 0.6902; 0.0000 0.1671 0.9374; 0.1673 0.4181 0.9408; 0.9974 0.5012 0.1872; 0.1641 0.7495 0.1864; 0.9971 0.6632 0.4402; 0.1451 0.9079 0.4304; 0.9992 0.4989 0.6908; 0.1624 0.7526 0.6901; 0.9998 0.6657 0.9379; 0.1640 0.9157 0.9447; 0.3315 0.0018 0.1928; 0.5031 0.2454 0.1906; 0.3308 0.1969 0.4278; 0.5158 0.4150 0.4401; 0.3302 0.9943 0.7114; 0.4996 0.2237 0.6796; 0.3334 0.1680 0.9426; 0.4985 0.4170 0.9656; 0.3320 0.5008 0.2029; 0.4902 0.7540 0.1824; 0.3331 0.6808 0.4363; 0.5245 0.9061 0.4291; 0.3099 0.5119 0.6767; 0.5004 0.7488 0.6928; 0.3315 0.6653 0.9392; 0.5016 0.9171 0.9429; 0.6698 0.9995 0.1865; 0.8346 0.2479 0.1879; 0.6703 0.1629 0.4372; 0.8346 0.4124 0.4379; 0.6691 0.9942 0.6893; 0.8324 0.2490 0.6892; 0.6670 0.1662 0.9379; 0.8338 0.4151 0.9398; 0.6712 0.4932 0.1909; 0.8440 0.7562 0.1862; 0.6702 0.6653 0.4447; 0.8353 0.9162 0.4390; 0.6878 0.5101 0.6859; 0.8368 0.7530 0.6911; 0.6682 0.6669 0.9443; 0.8346 0.9179 0.9384"}}, "run_times": ["one phase's search with PET-MAD, and its r²SCAN+rVV10 relaxations in our DFT code, 2 runs (96 atoms): 99 to 107 s each on 8 vCPUs (AMD EPYC).", "r²SCAN+rVV10 relaxations and responses to fields and strains, for 1 phase, in our DFT code (96 atoms): 114 s on one H200.", "the phases relaxed again in r²SCAN, in our DFT code, with steps from PET-MAD (96 atoms): 59 s on 8 vCPUs (AMD EPYC).", "r²SCAN relaxations and responses to fields and strains, for 1 phase, in our DFT code (96 atoms): 73 s on one H200.", "the phases relaxed again in PBEsol, in our DFT code, with steps from PET-MAD (96 atoms): 42 s on 8 vCPUs (AMD EPYC).", "PBEsol relaxations and responses to fields and strains, for 1 phase, in our DFT code (96 atoms): 68 s on one H200.", "the phases relaxed again in LDA, in our DFT code, with steps from PET-MAD (96 atoms): 59 s on 8 vCPUs (AMD EPYC).", "LDA relaxations and responses to fields and strains, for 1 phase, in our DFT code (96 atoms): 59 s on one H200.", "HSE06 relaxations and responses to fields and strains, for 1 phase, in our DFT code (96 atoms): 218 s on one H200."]}